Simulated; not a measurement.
{"formula": "Mg10Si3O14(OH)4", "space_group": "Pnnm", "property": "relaxed structure and ground state", "method": {"name": "r²SCAN0", "program": "dft", "in_general": "The crystal is relaxed with density functional theory in a plane-wave PAW code, using r²SCAN0, a hybrid of r²SCAN with a quarter of exact exchange, with spin. DFT starts from a learned potential's guess (PET-MAD or PET-OMat) where that lies near the starting structure, and from the starting structure too where the guess goes far. A few collinear magnetic orders are tried wherever a moment survives, and the relaxation keeps the starting symmetry unless such an order lowers it. All this is at 0 K, for perfectly ordered crystals, without zero-point energy, spin–orbit coupling, a Hubbard U or long-range dispersion forces. Here r²SCAN relaxes each crystal first and searches its magnetic orders. r²SCAN0 then relaxes it again on a coarser k-mesh, and its energy is corrected to the usual mesh by the change that r²SCAN shows between the two. In HSE06, where we tested it, that leaves an error of about 2 meV per atom in an insulator, and up to 20 in a metal. Where both functionals give a crystal no moments and a gap of over 0.15 eV, and r²SCAN shows that the coarser mesh displaces its structure, that is corrected in the same way."}, "values": {"volume_Å3_per_atom": 8.7, "density_g_per_cm3": 3.38, "formation_energy_eV_per_atom": -2.752, "band_gap_eV": 8.59, "least_direct_gap_eV": 8.59, "magnetic_order": "none"}, "structure": {"cell": {"a": 5.063, "b": 13.893, "c": 8.663}, "sites": [["Mg", "4e", 0, 0, 0.3418], ["Mg", "4f", 0, 0.5, 0.3214], ["Mg", "4g", 0.3316, 0.1735, 0], ["Mg", "8h", 0.1576, 0.8236, 0.1759], ["H", "8h", 0.0779, 0.1916, 0.3974], ["Si", "2a", 0, 0, 0], ["Si", "4g", 0.0146, 0.3763, 0], ["O", "4g", 0.0075, 0.2586, 0], ["O", "4g", 0.2925, 0.5855, 0], ["O", "4g", 0.3038, 0.9212, 0], ["O", "8h", 0.0181, 0.2476, 0.3414], ["O", "8h", 0.1446, 0.0731, 0.145], ["O", "8h", 0.1683, 0.4135, 0.1565]], "relaxed_in": "r²SCAN0", "starting_structure": "a published one from the Crystallography Open Database, whose coordinates are uncertain", "before_relaxation": {"space_group": "Pnn2", "cell": {"a": 5.109, "b": 14.024, "c": 8.733}, "sites": [["Mg", "2a", 0, 0, 0], ["Mg", "2a", 0, 0, 0.317], ["Mg", "2b", 0, 0.5, 0.3339], ["Mg", "2b", 0, 0.5, 0.9755], ["Mg", "4c", 0.1539, 0.176, 0.8383], ["Mg", "4c", 0.1642, 0.1775, 0.4873], ["Mg", "4c", 0.1721, 0.3269, 0.1572], ["H", "4c", 0.1, 0.8, 0.0625], ["H", "4c", 0.18, 0.73, 0.2125], ["Si", "2a", 0, 0, 0.6548], ["Si", "4c", 0.0141, 0.6234, 0.6574], ["O", "4c", 0.0048, 0.7402, 0.6555], ["O", "4c", 0.012, 0.7552, 0.0005], ["O", "4c", 0.022, 0.7505, 0.3174], ["O", "4c", 0.144, 0.924, 0.5094], ["O", "4c", 0.147, 0.9298, 0.8006], ["O", "4c", 0.153, 0.5855, 0.5026], ["O", "4c", 0.185, 0.5889, 0.8146], ["O", "4c", 0.1931, 0.5783, 0.1575], ["O", "4c", 0.2088, 0.9153, 0.1689]]}}, "measured": ["Measured at an unlisted temperature: a = 5.089 Å, b = 13.968 Å and c = 8.696 Å (Pacalo and Parise, American Mineralogist 77, 681, 1992; COD 9001445). That crystal was made under high pressure. The relaxed volume is 1.4% smaller. In the measured cell, the relaxed fractional coordinates put every atom within 0.10 Å of its measured place.", "The calculation began from the structure of COD 9007379 (Koch-Müller et al., Physics and Chemistry of Minerals, 2005)."], "notes_on_the_results": {"notes": ["Relaxed Mg₁₀Si₃O₁₄(OH)₄: space group Pnnm, 70 atoms in the primitive cell, 8.70 Å³ per atom, 3.38 g/cm³", "The crystal began in space group Pnn2 with 70 atoms in the primitive cell, and ended within 0.03 Å of this higher symmetry.", "Neighbours: Mg1, Mg2 and Mg3 have 6 O at 2.00 to 2.27 Å [MgO₆ octahedron, uneven bonds, angles 73 to 100°]. Mg4 has 6 O at 1.96 to 2.17 Å [MgO₆ octahedron, uneven bonds, angles 75 to 99°]. H has 1 O at 0.96 Å, and faces 1 O at 1.84 Å (O–H···O 177°). Si1 has 6 O (4 at 1.77 and 2 at 1.89 Å) [SiO₆ octahedron]. Si2 has 4 O (2 at 1.64 and 2 at 1.65 Å) [SiO₄ tetrahedron]. O1 and O6 have 1 Si at 1.64 to 1.65 Å and 3 Mg at 2.02 to 2.11 Å. O2 has 1 Si at 1.64 Å and 2 Mg at 2.10 Å. O3 has 1 Si at 1.89 Å and 5 Mg (2 at 2.14, 2 at 2.17 and 1 at 2.27 Å). O4 has 1 H at 0.96 Å and 3 Mg (2 at 1.96 and 1 at 2.00 Å). O5 has 1 Si at 1.77 Å and 4 Mg at 2.09 to 2.12 Å. The shortest Mg–Mg distance is 2.74 Å, Mg–Si 2.94 Å and Si–Si 3.44 Å.", "DFT ends in this structure both from the starting structure and from a learned potential's guess. Those two relaxations were in r²SCAN, from whose result r²SCAN0 went on.", "Formation energy: −2.752 eV per atom, from hcp Mg (space group P6_3/mmc), H₂ molecules, Si (space group Fd-3m) and O₂ molecules.", "Magnetism: no moments.", "r²SCAN had relaxed the crystal to 8.88 Å³ per atom.", "The first relaxation, in r²SCAN, raised the starting structure's symmetry, so r²SCAN0 began with the higher symmetry.", "Band gap (r²SCAN0): 8.59 eV, direct, at Γ. On this structure r²SCAN's gap is 6.29 eV, and direct."]}, "run_times": {"this_calculation": ["The learned potential PET-MAD, first guess at the structure, which DFT may not use (70 atoms): 20 s on 4 vCPUs (AMD EPYC).", "r²SCAN single point, 4 runs (70 atoms): from 24 s (16 k-points, spin-polarised) to 34 s (60 k-points) on 16 vCPUs, summing to 1.9 min.", "r²SCAN single point (70 atoms, 6 k-points): 19 s on 4 vCPUs (AMD EPYC).", "r²SCAN relaxation, 2 runs (70 atoms): 39 s (12 k-points, 10 steps) and 45 s (16 k-points, 7 steps) on 16 vCPUs (Intel Xeon).", "r²SCAN0 relaxation (70 atoms, 6 k-points, 6 steps): 77 s on 16 vCPUs (AMD EPYC).", "r²SCAN single point with band energies, 2 runs (70 atoms, 16 k-points): 12 s (bands at 5 k-points) and 32 s (bands at 46 k-points) on 16 vCPUs.", "r²SCAN0 single point with band energies (70 atoms, 18 k-points, bands at 2 k-points): 41 s on 32 vCPUs (AMD EPYC).", "Together these used 1.8 vCPU-hours."]}}